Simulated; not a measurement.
{"formula": "Sc5Mg4Al", "space_group": "P4/mmm", "property": "magnetic ground state among collinear orders", "method": {"name": "r²SCAN", "program": "dft", "known_error": "On metals with no moment on V to Ni or in an f shell in our tests, it told rightly whether a magnet has a net moment or is an antiferromagnet in 4 of 7, gave moments to 7 of 18 that have no magnetic order, and made weak magnets' moments several times too large. Its competing phases and elements may have used any of our builds. Put on one zero, their energies agreed within 0.13 meV per atom in nine of ten, but about one magnetic run in fifty ended in another state."}, "notes": ["The moments are spins alone, and a site's is that within a sphere whose radius is about 0.4 of its atom's shortest bond.", "A label such as Sc1 counts that element's sites, in the structure's order.", "The polarisation is averaged over about 0.1 eV."], "caution": "Some of these results are doubtful; see the notes after them.", "values": {"magnetic_order": "ferrimagnetic", "kind_of_order_is_decided_in_this_method": false, "net_moment_μB_per_formula_unit": 0.37, "magnetisation_T": 0.019, "site_moments_μB": {"Sc1": -0.24, "Sc2": 0.21}, "spin_polarisation_at_fermi_level_percent": 0, "list_of_orders": [{"order": "the ground state's order (spins opposed in none of the Sc1–Sc1 pairs at 3.52 Å, all of the Sc1–Sc2 pairs at 3.72 Å and none of the Sc2–Sc2 pairs at 10.62 Å)", "energy_meV_per_magnetic_atom": 0}, {"order": "spins opposed in none of the Sc1–Sc1 pairs at 3.52 Å, all of the Sc1–Sc2 pairs at 3.72 Å and all of the Sc2–Sc2 pairs at 10.62 Å", "energy_meV_per_magnetic_atom": 0.2}, {"order": "spins opposed in none of the Sc1–Sc1 pairs at 3.52 Å, half of the Sc1–Sc2 pairs at 3.72 Å and all of the Sc2–Sc2 pairs at 10.62 Å", "energy_meV_per_magnetic_atom": 1.3}]}, "structure": {"cell": {"a": 3.522, "c": 18.05}, "sites": [["Sc", "1a", 0, 0, 0], ["Sc", "2g", 0, 0, 0.2059], ["Sc", "2g", 0, 0, 0.4099], ["Mg", "2h", 0.5, 0.5, 0.103], ["Mg", "2h", 0.5, 0.5, 0.3075], ["Al", "1d", 0.5, 0.5, 0.5]], "relaxed_in": "r²SCAN", "starting_structure": "a calculated one from the Alexandria database"}, "ground_state": {"method": "r²SCAN", "program": "dft", "energy_above_hull_meV_per_atom": 12}, "notes_on_the_results": {"notes": ["By their coarse meshes of k-points, the list's energies can be several meV off.", "The magnetic order is undecided, since the lowest states are too close to rank with confidence. One of them has opposed spins and no net moment, and the values are for another. Spins are parallel out to 3.52 Å, and opposed in all of the Sc1–Sc2 pairs at 3.72 Å and in none of the Sc1–Sc1 pairs at 4.98 Å. DFT often gives a metal weak moments that the real one lacks, so this one's may not be real.", "This is the lowest state found from 14 collinear starts. The list's distances and energies, per magnetic atom, are from rougher runs with fewer k-points, on the structure relaxed from parallel spins. With the full k-points, and relaxed only where that promised a gain, this state lies 1.4 meV per magnetic atom below parallel spins. The list leaves out further states, from +1.7 up. The atoms that count as magnetic here are 3/5 of the Sc."]}}